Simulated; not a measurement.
{"formula": "NiPu2ZrS5", "space_group": "Cmc2_1", "property": "Bader charges", "method": {"name": "r²SCAN, with Bader's analysis of the density", "program": "our DFT code", "known_error": "In our tests on over 100 crystals, our DFT code's and VASP's mean charges of an element differed by 0.01 e in the median, and by about 0.3 e at most, in perchlorates, where our DFT code's match a calculation with all the electrons."}, "notes": ["Sites are numbered by element in the order of the structure's list, and are given only where an element's atoms differ by 0.05 e or more.", "A Bader charge is not an oxidation state: in a salt it's usually smaller, and in an alloy it also counts how the atoms share the space.", "Our own script averages the atoms' charges, and gives any maximum of the density on a bond between two like atoms of a non-metal or metalloid to those atoms.", "Electrons between the atoms, as in an electride, count as an atom's unless the density has a maximum there.", "The values leave out spin–orbit coupling.", "The remaining notes are on the crystal's structure and ground state.", "A partly filled 5f shell has several states in r²SCAN, and a calculation can end in one that is up to 0.1 eV per atom above the lowest, with another gap and another ranking of the magnetic orders. In our tests, r²SCAN's volumes for metals with moments on plutonium ran from 6% too small to 10% too large.", "The ground state's moments on plutonium are the spins alone, without the orbital moments that spin–orbit coupling brings. The real moments on plutonium, and their order, may be quite different, and in many such metals they vanish.", "DFT can miss strong correlation in the 5f bands of plutonium, so the real states at the Fermi level may be quite different.", "r²SCAN can give a metal moments that are too large, or that the real one lacks, and can choose the wrong order."], "caution": "The crystal's structure or ground state is in some doubt; see the notes after the results.", "structure": {"cell": {"a": 3.737, "b": 16.276, "c": 11.587}, "sites": [["Ni", "4a", 0, 0.0632, 0], ["Pu", "4a", 0, 0.3791, 0.2771], ["Pu", "4a", 0, 0.3934, 0.9254], ["Zr", "4a", 0, 0.3242, 0.5992], ["S", "4a", 0, 0.0001, 0.8324], ["S", "4a", 0, 0.1606, 0.5984], ["S", "4a", 0, 0.193, 0.9442], ["S", "4a", 0, 0.1943, 0.2581], ["S", "4a", 0, 0.4775, 0.597]], "relaxed_in": "r²SCAN", "starting_structure": "a calculated one from the Alexandria database"}, "values": {"mean_charges_e": {"Ni": 0.24, "Pu": 1.75, "Zr": 2.02, "S": -1.15}, "charges_of_unlike_sites_e": {"S1": -1.09, "S2": -1.24, "S3": -1.18, "S4": -1.24, "S5": -1.01}, "mean_basin_volumes_Å3": {"Ni": 12.0, "Pu": 19.5, "Zr": 12.8, "S": 22.5}}, "ground_state": {"method": "r²SCAN", "program": "our DFT code", "energy_above_hull_meV_per_atom": 2, "magnetic_order": "antiferromagnetic", "kind_of_order_is_decided_in_this_method": false}, "notes_on_the_results": {"notes": ["The remaining notes are on the crystal's structure and ground state.", "The magnetic order is undecided, since the lowest states are too close to rank with confidence.", "The ground state's bands, in r²SCAN, touch or overlap only slightly, and that functional can close a real gap.", "Spin–orbit coupling takes the ground state's density of states at the Fermi level from 0.09 to 0.20 per eV per atom."]}, "run_times": {"this_property": ["Our DFT code, r²SCAN single point with Bader charges (18 atoms, 270 k-points, spin-polarised): 3.9 min on 16 vCPUs (AMD EPYC)."]}}